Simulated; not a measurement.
{"formula": "CaNiF5", "space_group": "C2/c", "property": "lattice thermal conductivity", "of": {"temperature_K": 300}, "method": {"name": "harmonic phonons by finite displacements in r²SCAN+U", "program": "Our DFT code for the forces and phonopy 4.13 for the interpolation, with our own scripts for the force constants and sums", "known_error": "In our tests of r²SCAN, 11 of 136 crystals with a measured structure had an imaginary mode, and in 7 crystals whose lowest mode was at 20i to 73i cm⁻¹, VASP's lay within 9 cm⁻¹ of it."}, "notes": ["Wavevectors q are in the reciprocal axes of the conventional cell.", "The remaining notes are on the crystal's structure and ground state.", "In our tests on five chlorides and bromides, the gap in r²SCAN with a U was up to 1.5 eV too narrow. We have tested no fluoride, whose gap may be several eV too narrow.", "r²SCAN+U can choose the wrong magnetic order, or give one to a crystal that really has none."], "caution": "Some of these results are doubtful; see the notes after them.", "values": {"conductivity_W_per_m_K": null}, "structure": {"cell": {"a": 8.871, "b": 6.215, "c": 7.71, "beta": 115.99}, "sites": [["Ca", "4e", 0, 0.4503, 0.25], ["Ni", "4a", 0, 0, 0], ["F", "4e", 0, 0.077, 0.25], ["F", "8f", 0.0107, 0.2934, 0.9721], ["F", "8f", 0.2226, 0.0163, 0.6146]], "relaxed_in": "r²SCAN+U (U = 2.4 eV on Ni)", "starting_structure": "a calculated one from the Materials Project"}, "ground_state": {"method": "r²SCAN+U", "program": "our DFT code", "energy_above_hull_meV_per_atom": 0, "magnetic_order": "antiferromagnetic"}, "notes_on_the_results": {"notes": ["No conductivity was calculated, since the Boltzmann equation needs every phonon to be real.", "There are imaginary modes at 2 of the 6 wavevectors that were calculated. The lowest calculated mode is 34i cm⁻¹ at q = (1/2, 1/2, 0). It has 100% of its kinetic energy on F. F moves furthest. So the crystal would distort at 0 K, unless zero-point motion prevents it. Heat can make such a structure stable, which harmonic phonons can't show."]}, "run_times": {"this_property": ["Our DFT code, r²SCAN+U single point, 107 runs (spin-polarised): from 21 s (14 atoms, 128 k-points) to 85 s (28 atoms, 64 k-points) on 16 vCPUs, summing to 89 min.", "Our DFT code, PBEsol+U single point, 4 runs (14 atoms, spin-polarised): from 9 s (32 k-points, light settings) to 15 s (60 k-points) on 4 vCPUs, summing to 48 s.", "Our DFT code, PBEsol+U single point (14 atoms, 245 k-points, spin-polarised): 24 s on 16 vCPUs (AMD EPYC).", "Our DFT code, PBEsol+U search for the lowest filling of the orbitals, 2 runs (14 atoms, 15 k-points, spin-polarised, light settings): 8 to 16 s each on 4 vCPUs (AMD EPYC).", "Our DFT code, PBEsol+U relaxation (14 atoms, 60 k-points, spin-polarised, 5 steps): 13 s on 16 vCPUs (AMD EPYC).", "Our DFT code, PBEsol+U single point with band energies, 2 runs (14 atoms, 245 k-points, spin-polarised): 22 s (bands at 85 k-points) and 29 s (bands at 190 k-points) on 16 vCPUs (AMD EPYC).", "Our DFT code, PBEsol+U DFPT permittivity and Born charges with their ground state (14 atoms, 75 k-points, further k-points of its own for the field's response, spin-polarised): 72 s on 16 vCPUs (AMD EPYC).", "phonopy, phonon spectrum and thermal properties from given force constants (14 atoms): 7 s on 4 vCPUs (AMD EPYC).", "phonopy, phonon density of states from given force constants (14 atoms): 4 s on 4 vCPUs (AMD EPYC).", "Together these used 24 vCPU-hours."]}}